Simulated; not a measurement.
{"formula": "CuIrS2", "space_group": "R-3m", "property": "band gap", "method": {"name": "HSE06, without phonons or spin–orbit coupling, but for the values that name the coupling", "program": "dft", "known_error": "In our tests on nine compounds of Pd, Pt or Ir without moments, none an oxide, fluoride or chloride, HSE06 missed the measured gap by 0.3 eV on average, either way."}, "notes": ["In our tests on eight semiconductors of Ru or Ir, HSE06's gaps were 0.3 eV wider than measured on average, and r²SCAN's were the nearer in six.", "HSE06's band edges were sought on its k-mesh, at points where the ground state's bands lie at or near their edges, and where its own levels pointed to a narrower gap. So a place that symmetry doesn't fix is usually taken from those bands, and is only rough.", "The change that spin–orbit coupling makes to the gap is from HSE06 made self-consistent with it.", "Coordinates of k are in the reciprocal axes of the conventional cell."], "structure": {"cell": {"a": 3.587, "c": 19.809}, "sites": [["Cu", "3a", 0, 0, 0], ["Ir", "3b", 0, 0, 0.5], ["S", "6c", 0, 0, 0.1079]], "relaxed_in": "r²SCAN", "starting_structure": "a calculated one from the Alexandria database"}, "values": {"band_gap_eV": 2.03, "gap_type": "indirect", "valence_top_at": "near k = (0, 0.17, 1.31)", "conduction_bottom_at": "near k = (0, 0.29, 0.88)", "least_direct_gap_eV": 2.31, "least_direct_gap_at": "near k = (0, 0.26, 0.98)", "band_gap_with_spin_orbit_eV": 2.04, "least_direct_gap_with_spin_orbit_eV": 2.3}, "ground_state": {"method": "r²SCAN", "program": "dft", "energy_above_hull_meV_per_atom": 51, "band_gap_eV": 1.2, "band_gap_with_spin_orbit_eV": 1.21, "magnetic_order": "none"}, "notes_on_the_results": {"notes": ["At their nearest, the two edges' k-points lie 0.29 Å⁻¹ apart."]}, "run_times": {"this_property": ["HSE06 single point with band energies, 2 runs (4 atoms): 9 s (50 k-points, bands at 3 k-points) and 20 s (256 k-points, bands at 7 k-points) on 16 vCPUs (AMD EPYC).", "HSE06+SOC single point with band energies (4 atoms, 50 k-points, bands at 3 k-points): 24 s on 16 vCPUs (AMD EPYC).", "Together these used 14 vCPU-minutes."]}}